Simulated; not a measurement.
{"formula": "Mg2HgSe3", "space_group": "Cc", "property": "point defect", "of": {"defect": "Mn on Mg's site", "site": ["Mg", "4a", 0, 0.0821, 0]}, "method": {"name": "r²SCAN+rVV10 supercell at one k-point, searched from several starting structures in PBEsol, corrected for its size, and set against HSE06's band edges", "program": "VASP 6.6.1, with our DFT code for the band edges and the permittivity, and pydefect 0.10.1 for the correction", "known_error": "Twenty-nine levels of Ti to Cu, nearly all in tetrahedral semiconductors, were 0.2 eV from measured ones on average, but both in gaps of over 3.5 eV were 0.8 too high; formation energies were 0.5 eV off for Schottky and Frenkel pairs, nearly all in halides, and a like calculation of neutral oxygen vacancies was 0.8 eV off."}, "notes": ["Charges from +3 to −1 were calculated, in a supercell of 48 atoms whose images lie 11.2 Å apart. There, at one mean-value k-point, away from Γ, VASP relaxed 26 defect structures with PBEsol, and then, with r²SCAN+rVV10, the best at each charge that the defect held. A relaxation stops, often at its first step in the second functional, once it is predicted to gain under 4 meV more in the first or 8 meV in the second, and that gain is counted. One that runs out of steps may have up to 50 meV left. The size correction (after Kumagai and Oba) uses a static permittivity of 9.6 to 10.8 by axis. Of two sites it is on the one that is lowest at a charge of +3, by 0.05 eV in PBEsol. Its other charges were started only there, and on another site its levels may differ.", "Where Mn has a partly filled d or f shell, its levels are less sure, since r²SCAN misplaces such a shell.", "Only the nearest neighbours are listed, so longer bonds may be left out.", "The remaining notes are on the crystal's structure and ground state.", "The gap in r²SCAN+rVV10 is typically 20 to 30% too narrow, by our tests."], "caution": "Some of these results are doubtful; see the notes after them.", "values": {"host_band_gap_eV": 2.2, "stable_charges": null, "transition_levels": [{"charges": "+2/0", "above_valence_band_eV": null, "below_conduction_band_eV": null}], "formation_energy_with_fermi_level_at_valence_band_top_eV": {"+2": null, "0": -0.07}, "formation_energy_with_fermi_level_in_mid_gap_eV": -0.07, "growth_for_these_energies": {"favours_the_defect": "most", "chemical_potentials_from_elements_at_0_K_eV": {"Mn": -1.35, "Mg": -2.44}, "in_equilibrium_with": ["the phases into which the crystal would decompose, in its place", "solid MgSe from the Materials Project", "solid MnSe from the Materials Project"]}, "unpaired_electrons": {"+2": 3, "0": 5}}, "structure": {"cell": {"a": 7.337, "b": 12.709, "c": 7.361, "beta": 109.6}, "sites": [["Mg", "4a", 0, 0.0821, 0], ["Mg", "4a", 0.0043, 0.2491, 0.5003], ["Hg", "4a", 0.0036, 0.4137, -0.0001], ["Se", "4a", 0.3707, 0.0876, 0.116], ["Se", "4a", 0.3745, 0.2571, 0.6309], ["Se", "4a", 0.3896, 0.4161, 0.1309]], "relaxed_in": "r²SCAN+rVV10", "starting_structure": "a calculated one from the Alexandria database"}, "ground_state": {"method": "r²SCAN+rVV10", "program": "our DFT code", "energy_above_hull_meV_per_atom": 33, "magnetic_order": "none"}, "notes_on_the_results": {"notes": ["Aligned by the mean electrostatic potential, HSE06's valence-band top lies 0.30 eV below r²SCAN+rVV10's, and its conduction-band bottom 0.18 eV above r²SCAN+rVV10's, whose gap is 1.72 eV with the supercell's settings. These values leave out spin–orbit coupling, which narrows the ground state's gap by 0.10 eV. Unless it is said below, a deep level stays put while those edges move, so its depth changes by that edge's shift.", "At a charge of +2, with three unpaired electrons and 83% of the atoms' spin on one Mn, it has 4 Se at 2.38 to 2.44 Å, where Mg had 4 Se at 2.56 Å. At a charge of 0, with five unpaired electrons and 97% of the atoms' spin on one Mn, it has 4 Se at 2.54 Å, where Mg had 4 Se at 2.56 Å.", "These energies put the crystal 33 meV per atom above its competing phases of other formulas, so it is taken as level with them, which narrows the chemical potentials' range or fixes them.", "The following capture's numbers are only for information, and aren't settled, since the energy of one of its two charges isn't. At a charge of +2 the defect can capture an electron from the conduction-band bottom, which frees 2.01 eV. The energy that the atoms then give to phonons is too sensitive to the small forces that were left on the initial structure, so it isn't given, and nor is what follows from it. Any error in HSE06's gap passes into these energies. This capture is at the level (+2/+1), 0.19 eV above the valence-band top and 2.01 eV below the conduction-band bottom. That isn't among the levels above, since the state at a charge of +1 seems to miss being stable by 0.05 eV (which isn't settled) where it comes nearest. In that state, with four unpaired electrons and 91% of the atoms' spin on one Mn, it has 4 Se at 2.46 to 2.51 Å, where Mg had 4 Se at 2.56 Å. Transitions within Mn's own d or f shells weren't calculated.", "This method gives each carrier all of its band edge's move from r²SCAN to HSE06, or none of it, though a carrier may really take a part. Carriers that several atoms near the defect share are given none, which may leave the calculated state too low at a charge of +3 and +2. Carriers in a wide orbital are given all of it, which raises the calculated state by 0.3 eV at a charge of +1, and may be too much. So the energy at a charge of +3, +2 or +1 turns on that, and isn't settled. That leaves the list of stable charges and the level (+2/0) unsettled.", "These numbers aren't settled, and are only for information. The charges that came out stable are +2 and 0. With the Fermi level at the valence-band top, the formation energy came out at 0.19 eV at a charge of +3, −0.35 eV at +2 and −0.16 eV at +1. Counted from the valence-band top, the runs put the level (+2/0) at 0.14 eV.", "When neutral it costs about nothing, so it mixes freely with the host."]}, "run_times": {"this_property": ["Our DFT code, r²SCAN single point, 2 runs (12 atoms): 9 s (3×3×3 k-mesh) and 46 s (5×5×5 k-mesh) on 4 vCPUs.", "Our DFT code, r²SCAN single point with band energies, 2 runs (12 atoms, 3×3×3 k-mesh): 12 s (bands at 13 k-points) and 52 s (bands at 78 k-points) on 4 vCPUs.", "Our DFT code, HSE06 single point with band energies (12 atoms, 3×3×3 k-mesh, bands at 2 k-points): 83 s on 16 vCPUs (AMD EPYC).", "Our DFT code, r²SCAN single point with band energies (12 atoms, 4×4×4 k-mesh, bands at 4 k-points): 14 s on 4 vCPUs (AMD EPYC 9R45).", "Our DFT code, r²SCAN DFPT Γ-point phonons, permittivity and Born charges with their ground state (12 atoms, 60 k-points, further k-points of its own for the field's response): 4.9 min on 4 vCPUs (AMD EPYC 9R45).", "pydefect, finite-size charge corrections, 29 runs: 1 to 3 s each on 4 vCPUs, summing to 67 s.", "Its runs, timed or not, include those on the perfect crystal, and any on an element, but not those behind its hull of competing phases."]}}